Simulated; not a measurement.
{"material": "amorphous Y₀.₈Sr₀.₂O₁.₄ on Si", "family": "amorphous insulators on silicon, germanium and other cubic channels", "design": {"channel": "Si", "host": "Y", "guest": "Sr", "share": 0.2, "nitrogen": 0}, "what": "one periodic stack of amorphous Y₀.₈Sr₀.₂O₁.₄ and Si(001), with two interfaces", "formula": "Sr9Y36O79Si88", "method": "A stack is periodic, with two abrupt interfaces on Si(001), and has no native oxide, interlayer, hydrogen or fixed charge. The insulator has just enough extra anions to take the electrons of the faces' cut bonds. The insulator was melted and quenched between the faces by the learned potential PET-MAD, with every mass set to 25 u, under restraints that keep the channel whole, its back bonds free of anions, the anions apart and the film unpolarised. Then r²SCAN relaxed it for up to about eight steps at one k-point, with the channel's inner planes held, and lined up the two sides by the potentials at their atoms. The insulator's edges are medians over 6 cells of the glass alone, which PET-MAD quenched and r²SCAN relaxed. They are from PBE0 with 1/ε∞ of exact exchange, in one snapshot of PET-MAD's zero-point and 300 K vibrations. The channel's edges are HSE06's at r²SCAN's lattice, with the valence edge raised as spin–orbit coupling raises r²SCAN's. The code is our DFT code, but for the channel's lattice and spin–orbit shift and the glass's ε∞, which are VASP's.", "check_against_measurements": {"summary": "This method failed its check, against internal photoemission from one group on 12 channels and photoemission from seven groups on silicon. Between channels, a change in the insulator's conduction edge over the channel's valence edge was 0.68 eV off (root mean square), where 0.5 was allowed and predicting no change gives 0.70. A change of insulator was 0.69 eV off for electrons, against 0.64, and 0.87 for holes, against 0.92. Without silica, both were about twice as far off as predicting no change. Against internal photoemission, the conduction edges of insulators other than silica lay 0.5 eV too low on silicon, on average, and 0.5 eV too high on germanium. Barriers for holes were 0.7 eV too high on average, and Al₂O₃'s and HfO₂'s on silicon 0.9 to 2.3 eV too high. Nine of the alloy channels weren't compared, SiGe among them. The channel's gap, which the barrier for electrons subtracts, is unchecked, as are the density, the permittivity and the bonds.", "properties": {}}, "caveats": ["The potential feels no long-range field, and it sets where the ions near the interface end up, and so the interface's dipole. Melting eight pairs again in r²SCAN moved their mean barriers by up to 0.7 eV, and the standard errors leave that out.", "A stack has a gap if r²SCAN gives it over 0.3 eV at its one k-point. The others are averaged in, and the mean is unsound if they are the majority.", "By our own rule, a cell is partly crystallised if its cations' strongest Bragg peak is over half a perfect crystal's. Glassy ones have 0.15 to 0.4 of it, and some lie between.", "The hybrid's gaps of these glasses can miss those of real films by about 2 eV either way. Silica's is 9.9 eV against a measured 8.9 (Afanas'ev and Stesmans, 2000)."], "against_photoemission": "This very pair wasn't compared. In the check's Y₂O₃ on Si, the insulator's conduction edge over the channel's valence edge is 0.13 eV below the median of 2 series of measurements (whose values span 0.4 eV), and the barrier for holes is 0.14 eV below the median of 2 series of measurements (whose values span 0.8 eV). This design may miss by another amount.", "this_stack": {"electron_barrier_ev": 1.435, "hole_barrier_ev": 2.75, "r2scan_gap_at_one_k_point_ev": 1.202}, "mean_of_all_stacks": {"electron_barrier_ev": 1.334, "hole_barrier_ev": 2.851, "percent_with_a_gap": 100.0}, "partly_crystallised": false, "strongest_bragg_peak_of_the_cations": 0.238, "mean_atom_of_the_channel_faces": {"bonds_to_insulator_anions": 2.062, "bonds_to_insulator_cations": 0.0, "bonds_along_the_face": 0.0, "share_with_under_four_bonds": 0.0}, "largest_force_left_ev_angstrom": 0.474, "quench_ps": 13.8, "structure_from_learned_potential": {"lattice_angstrom": [[10.88, 0.0, 0.0], [0.0, 10.88, 0.0], [0.0, 0.0, 32.72]], "sites_fractional": [["Si", 0.9845, 0.9818, 0.4153], ["Si", 0.2701, 0.2762, 0.4175], ["Si", 0.0092, 0.5204, 0.4161], ["Si", 0.2086, 0.7377, 0.415], ["Si", 0.5198, 0.0161, 0.4183], ["Si", 0.7229, 0.2335, 0.4168], ["Si", 0.4818, 0.4802, 0.4168], ["Si", 0.7752, 0.7762, 0.4172], ["Si", 0.1247, 0.3791, 0.3759], ["Si", 0.3749, 0.1256, 0.3769], ["Si", 0.1151, 0.8749, 0.3706], ["Si", 0.3684, 0.6275, 0.3779], ["Si", 0.6179, 0.3722, 0.3736], ["Si", 0.8715, 0.1265, 0.3766], ["Si", 0.6279, 0.8784, 0.3758], ["Si", 0.8705, 0.6274, 0.3743], ["Si", 0.9994, 0.2506, 0.3345], ["Si", 0.2506, 0.0011, 0.3335], ["Si", 0.9952, 0.7462, 0.3308], ["Si", 0.2498, 0.5021, 0.3333], ["Si", 0.496, 0.2469, 0.3322], ["Si", 0.7508, 0.0015, 0.3329], ["Si", 0.499, 0.7502, 0.3351], ["Si", 0.7472, 0.4986, 0.3334], ["Si", 0.125, 0.125, 0.2909], ["Si", 0.375, 0.375, 0.2909], ["Si", 0.125, 0.625, 0.2909], ["Si", 0.375, 0.875, 0.2909], ["Si", 0.625, 0.125, 0.2909], ["Si", 0.875, 0.375, 0.2909], ["Si", 0.625, 0.625, 0.2909], ["Si", 0.875, 0.875, 0.2909], ["Si", 0.0, 0.0, 0.2494], ["Si", 0.25, 0.25, 0.2494], ["Si", 0.0, 0.5, 0.2494], ["Si", 0.25, 0.75, 0.2494], ["Si", 0.5, 0.0, 0.2494], ["Si", 0.75, 0.25, 0.2494], ["Si", 0.5, 0.5, 0.2494], ["Si", 0.75, 0.75, 0.2494], ["Si", 0.125, 0.375, 0.2078], ["Si", 0.375, 0.125, 0.2078], ["Si", 0.125, 0.875, 0.2078], ["Si", 0.375, 0.625, 0.2078], ["Si", 0.625, 0.375, 0.2078], ["Si", 0.875, 0.125, 0.2078], ["Si", 0.625, 0.875, 0.2078], ["Si", 0.875, 0.625, 0.2078], ["Si", 0.0, 0.25, 0.1663], ["Si", 0.25, 0.0, 0.1663], ["Si", 0.0, 0.75, 0.1663], ["Si", 0.25, 0.5, 0.1663], ["Si", 0.5, 0.25, 0.1663], ["Si", 0.75, 0.0, 0.1663], ["Si", 0.5, 0.75, 0.1663], ["Si", 0.75, 0.5, 0.1663], ["Si", 0.125, 0.125, 0.1247], ["Si", 0.375, 0.375, 0.1247], ["Si", 0.125, 0.625, 0.1247], ["Si", 0.375, 0.875, 0.1247], ["Si", 0.625, 0.125, 0.1247], ["Si", 0.875, 0.375, 0.1247], ["Si", 0.625, 0.625, 0.1247], ["Si", 0.875, 0.875, 0.1247], ["Si", 0.0075, 0.9979, 0.0828], ["Si", 0.254, 0.245, 0.0822], ["Si", 0.0037, 0.5033, 0.0847], ["Si", 0.2523, 0.7464, 0.0814], ["Si", 0.5007, 0.9999, 0.0811], ["Si", 0.749, 0.2499, 0.0829], ["Si", 0.5005, 0.5028, 0.081], ["Si", 0.7459, 0.7539, 0.0826], ["Si", 0.135, 0.3834, 0.0444], ["Si", 0.3757, 0.1205, 0.0365], ["Si", 0.1337, 0.8773, 0.0382], ["Si", 0.3882, 0.6376, 0.038], ["Si", 0.6262, 0.3724, 0.0387], ["Si", 0.8841, 0.1289, 0.044], ["Si", 0.6254, 0.8774, 0.038], ["Si", 0.8844, 0.6357, 0.044], ["Si", 0.9977, 0.27, 0.0054], ["Si", 0.2764, 0.9737, 0.9915], ["Si", 0.9792, 0.7859, 0.9979], ["Si", 0.2758, 0.4881, 0.0008], ["Si", 0.4821, 0.2655, 0.9957], ["Si", 0.7734, 0.0, 0.001], ["Si", 0.511, 0.7807, 0.9807], ["Si", 0.7854, 0.4831, 0.0064], ["O", 0.4124, 0.8181, 0.8655], ["O", 0.8743, 0.8903, 0.9826], ["O", 0.9691, 0.4962, 0.616], ["O", 0.5525, 0.5377, 0.4554], ["Y", 0.5843, 0.8346, 0.8353], ["O", 0.6131, 0.437, 0.896], ["Y", 0.9713, 0.5401, 0.6838], ["Y", 0.7496, 0.5151, 0.4848], ["O", 0.0271, 0.6647, 0.7342], ["O", 0.2203, 0.1806, 0.8781], ["O", 0.7666, 0.1313, 0.7569], ["O", 0.6201, 0.1269, 0.4329], ["O", 0.456, 0.1407, 0.7013], ["O", 0.7881, 0.8249, 0.5911], ["Y", 0.3648, 0.6521, 0.6772], ["O", 0.8569, 0.8135, 0.8047], ["Y", 0.7218, 0.7913, 0.6636], ["Y", 0.9561, 0.7033, 0.5952], ["O", 0.4062, 0.1644, 0.5153], ["O", 0.965, 0.9263, 0.8902], ["O", 0.8798, 0.88, 0.4298], ["O", 0.662, 0.5216, 0.6188], ["O", 0.0897, 0.8798, 0.6185], ["Y", 0.0611, 0.1103, 0.9108], ["Y", 0.089, 0.8123, 0.6897], ["O", 0.0361, 0.9876, 0.7199], ["O", 0.5692, 0.6891, 0.5302], ["Y", 0.0746, 0.5202, 0.7796], ["Sr", 0.0077, 0.22, 0.5001], ["Y", 0.6499, 0.6245, 0.9197], ["O", 0.5941, 0.1568, 0.5896], ["O", 0.168, 0.6038, 0.6595], ["O", 0.9133, 0.155, 0.5785], ["Y", 0.2539, 0.0171, 0.4834], ["O", 0.9557, 0.4783, 0.4606], ["O", 0.1372, 0.6571, 0.5672], ["Y", 0.5199, 0.5474, 0.5751], ["O", 0.5654, 0.6797, 0.6877], ["O", 0.7678, 0.3005, 0.4588], ["Sr", 0.2721, 0.7406, 0.9243], ["Y", 0.1682, 0.4607, 0.6042], ["O", 0.7362, 0.7551, 0.8779], ["O", 0.2441, 0.8088, 0.4565], ["O", 0.763, 0.8375, 0.7271], ["O", 0.3899, 0.8772, 0.9742], ["O", 0.1178, 0.6651, 0.828], ["O", 0.3745, 0.4653, 0.8461], ["O", 0.3963, 0.6804, 0.6124], ["Sr", 0.4014, 0.0522, 0.896], ["O", 0.0732, 0.352, 0.8208], ["O", 0.0651, 0.2267, 0.9646], ["O", 0.7799, 0.5537, 0.9624], ["O", 0.457, 0.9474, 0.4564], ["Y", 0.3687, 0.0007, 0.7404], ["O", 0.4726, 0.23, 0.8487], ["Sr", 0.6266, 0.2128, 0.5108], ["O", 0.3773, 0.3776, 0.9885], ["Y", 0.6216, 0.4862, 0.6797], ["Y", 0.5693, 0.4395, 0.8292], ["O", 0.6509, 0.0318, 0.8689], ["O", 0.6723, 0.4207, 0.5354], ["Y", 0.689, 0.2291, 0.9039], ["Y", 0.7344, 0.7941, 0.5264], ["O", 0.7813, 0.5321, 0.7172], ["O", 0.321, 0.0187, 0.6023], ["O", 0.8872, 0.6453, 0.5285], ["Y", 0.803, 0.3517, 0.7505], ["O", 0.8577, 0.5022, 0.7978], ["Y", 0.3115, 0.3584, 0.5132], ["O", 0.2791, 0.1757, 0.7624], ["O", 0.2175, 0.0014, 0.9466], ["O", 0.4223, 0.44, 0.6805], ["O", 0.9909, 0.3774, 0.7278], ["O", 0.9111, 0.7224, 0.6605], ["O", 0.271, 0.4564, 0.7672], ["O", 0.6661, 0.9827, 0.533], ["O", 0.3802, 0.3743, 0.4335], ["O", 0.5749, 0.336, 0.7666], ["O", 0.7375, 0.0734, 0.9588], ["Y", 0.7588, 0.0334, 0.5921], ["O", 0.6257, 0.8208, 0.9502], ["Y", 0.4197, 0.7228, 0.4856], ["Y", 0.0938, 0.5832, 0.5073], ["O", 0.0587, 0.0357, 0.4535], ["Y", 0.3973, 0.3323, 0.7353], ["Sr", 0.104, 0.2014, 0.7081], ["O", 0.709, 0.9901, 0.6554], ["Y", 0.2621, 0.8097, 0.5881], ["O", 0.1694, 0.2579, 0.6342], ["Sr", 0.4023, 0.2315, 0.6275], ["Y", 0.9543, 0.7405, 0.8574], ["Y", 0.6099, 0.1464, 0.809], ["Sr", 0.3852, 0.3844, 0.913], ["O", 0.8889, 0.2302, 0.8983], ["O", 0.8959, 0.3815, 0.9913], ["O", 0.124, 0.3996, 0.5345], ["Y", 0.2625, 0.2912, 0.8235], ["O", 0.1485, 0.0845, 0.5337], ["O", 0.3038, 0.5643, 0.4989], ["Y", 0.4655, 0.0211, 0.5557], ["O", 0.1104, 0.6285, 0.4313], ["O", 0.5885, 0.6459, 0.8058], ["O", 0.0361, 0.7226, 0.9566], ["Y", 0.8782, 0.9564, 0.7589], ["Sr", 0.7999, 0.3599, 0.5973], ["Y", 0.7742, 0.9246, 0.9131], ["O", 0.9421, 0.5489, 0.8901], ["O", 0.2927, 0.8307, 0.7087], ["Y", 0.1142, 0.0861, 0.5969], ["O", 0.5128, 0.2225, 0.9485], ["O", 0.2141, 0.2335, 0.4613], ["Y", 0.9998, 0.5272, 0.9498], ["O", 0.7306, 0.7188, 0.4601], ["O", 0.3474, 0.8678, 0.5297], ["O", 0.5149, 0.9733, 0.7852], ["O", 0.7244, 0.3016, 0.6842], ["O", 0.3662, 0.4066, 0.5766], ["Sr", 0.3333, 0.6538, 0.8119], ["Y", 0.6571, 0.1244, 0.6982], ["Y", 0.7665, 0.6679, 0.767], ["O", 0.7268, 0.2941, 0.8356], ["O", 0.2136, 0.5228, 0.9557], ["O", 0.4704, 0.6576, 0.9521], ["Y", 0.9075, 0.3826, 0.8532]]}, "structure_after_r2scan": {"lattice_angstrom": [[10.88, 0.0, 0.0], [0.0, 10.88, 0.0], [0.0, 0.0, 32.72]], "sites_fractional": [["Si", 0.9853, 0.977, 0.4154], ["Si", 0.2759, 0.2714, 0.4175], ["Si", 0.0113, 0.5171, 0.4153], ["Si", 0.2119, 0.7346, 0.4155], ["Si", 0.5199, 0.0163, 0.4185], ["Si", 0.7246, 0.2319, 0.4173], ["Si", 0.4846, 0.4774, 0.4177], ["Si", 0.7767, 0.773, 0.4169], ["Si", 0.1277, 0.3752, 0.3764], ["Si", 0.3771, 0.1238, 0.3762], ["Si", 0.1175, 0.8719, 0.3711], ["Si", 0.3716, 0.6258, 0.3788], ["Si", 0.6203, 0.3716, 0.374], ["Si", 0.8733, 0.1248, 0.3772], ["Si", 0.6289, 0.8772, 0.3765], ["Si", 0.8724, 0.6257, 0.3742], ["Si", 0.9997, 0.2496, 0.3345], ["Si", 0.2505, 0.0001, 0.3333], ["Si", 0.9961, 0.7459, 0.3306], ["Si", 0.2507, 0.5017, 0.3337], ["Si", 0.4975, 0.2474, 0.332], ["Si", 0.7508, 0.0011, 0.3331], ["Si", 0.4996, 0.75, 0.3352], ["Si", 0.7477, 0.4983, 0.3331], ["Si", 0.125, 0.125, 0.2909], ["Si", 0.375, 0.375, 0.2909], ["Si", 0.125, 0.625, 0.2909], ["Si", 0.375, 0.875, 0.2909], ["Si", 0.625, 0.125, 0.2909], ["Si", 0.875, 0.375, 0.2909], ["Si", 0.625, 0.625, 0.2909], ["Si", 0.875, 0.875, 0.2909], ["Si", 0.0, 0.0, 0.2494], ["Si", 0.25, 0.25, 0.2494], ["Si", 0.0, 0.5, 0.2494], ["Si", 0.25, 0.75, 0.2494], ["Si", 0.5, 0.0, 0.2494], ["Si", 0.75, 0.25, 0.2494], ["Si", 0.5, 0.5, 0.2494], ["Si", 0.75, 0.75, 0.2494], ["Si", 0.125, 0.375, 0.2078], ["Si", 0.375, 0.125, 0.2078], ["Si", 0.125, 0.875, 0.2078], ["Si", 0.375, 0.625, 0.2078], ["Si", 0.625, 0.375, 0.2078], ["Si", 0.875, 0.125, 0.2078], ["Si", 0.625, 0.875, 0.2078], ["Si", 0.875, 0.625, 0.2078], ["Si", 0.0, 0.25, 0.1663], ["Si", 0.25, 0.0, 0.1663], ["Si", 0.0, 0.75, 0.1663], ["Si", 0.25, 0.5, 0.1663], ["Si", 0.5, 0.25, 0.1663], ["Si", 0.75, 0.0, 0.1663], ["Si", 0.5, 0.75, 0.1663], ["Si", 0.75, 0.5, 0.1663], ["Si", 0.125, 0.125, 0.1247], ["Si", 0.375, 0.375, 0.1247], ["Si", 0.125, 0.625, 0.1247], ["Si", 0.375, 0.875, 0.1247], ["Si", 0.625, 0.125, 0.1247], ["Si", 0.875, 0.375, 0.1247], ["Si", 0.625, 0.625, 0.1247], ["Si", 0.875, 0.875, 0.1247], ["Si", 0.0056, 0.9995, 0.0828], ["Si", 0.2531, 0.2443, 0.0826], ["Si", 0.002, 0.5034, 0.0847], ["Si", 0.2516, 0.7461, 0.082], ["Si", 0.5003, 0.9996, 0.0814], ["Si", 0.7496, 0.2486, 0.0825], ["Si", 0.4987, 0.5019, 0.0811], ["Si", 0.7442, 0.7549, 0.0829], ["Si", 0.1295, 0.3782, 0.0451], ["Si", 0.3715, 0.1176, 0.0367], ["Si", 0.1283, 0.8739, 0.0394], ["Si", 0.3841, 0.6359, 0.0377], ["Si", 0.6209, 0.3681, 0.0389], ["Si", 0.8839, 0.1283, 0.0423], ["Si", 0.6203, 0.8745, 0.0383], ["Si", 0.8777, 0.6315, 0.0443], ["Si", 0.9975, 0.2696, 0.0026], ["Si", 0.2699, 0.9674, 0.9925], ["Si", 0.9733, 0.781, 0.9993], ["Si", 0.2661, 0.4857, 0.0027], ["Si", 0.4722, 0.2655, 0.9955], ["Si", 0.7687, 0.9943, 0.0026], ["Si", 0.5005, 0.7658, 0.9845], ["Si", 0.7781, 0.4785, 0.0069], ["O", 0.3929, 0.8001, 0.869], ["O", 0.8692, 0.8856, 0.9838], ["O", 0.9681, 0.4823, 0.6144], ["O", 0.5536, 0.5287, 0.4578], ["Y", 0.5661, 0.805, 0.834], ["O", 0.6388, 0.4115, 0.8894], ["Y", 0.9606, 0.5205, 0.6829], ["Y", 0.7497, 0.509, 0.4871], ["O", 0.0484, 0.6361, 0.728], ["O", 0.2067, 0.1591, 0.8775], ["O", 0.728, 0.1063, 0.7488], ["O", 0.6207, 0.1266, 0.4338], ["O", 0.446, 0.1319, 0.7037], ["O", 0.7846, 0.8056, 0.5892], ["Y", 0.3584, 0.6425, 0.6791], ["O", 0.7824, 0.8043, 0.8021], ["Y", 0.7115, 0.745, 0.659], ["Y", 0.9557, 0.6888, 0.5932], ["O", 0.414, 0.1618, 0.5225], ["O", 0.9351, 0.9134, 0.8875], ["O", 0.88, 0.8769, 0.4314], ["O", 0.6607, 0.5354, 0.6246], ["O", 0.0807, 0.8681, 0.6161], ["Y", 0.0396, 0.0966, 0.909], ["Y", 0.0793, 0.7962, 0.6869], ["O", 0.0085, 0.9632, 0.7182], ["O", 0.5739, 0.6824, 0.5306], ["Y", 0.0499, 0.5046, 0.779], ["Sr", 0.0157, 0.224, 0.4936], ["Y", 0.627, 0.6017, 0.9191], ["O", 0.5901, 0.1274, 0.6071], ["O", 0.1742, 0.6069, 0.6511], ["O", 0.9049, 0.1396, 0.5861], ["Y", 0.2544, 0.009, 0.4851], ["O", 0.9588, 0.4715, 0.4598], ["O", 0.1388, 0.6491, 0.5651], ["Y", 0.5258, 0.5453, 0.5769], ["O", 0.5545, 0.6469, 0.7019], ["O", 0.7698, 0.2957, 0.4602], ["Sr", 0.26, 0.7258, 0.929], ["Y", 0.1658, 0.4544, 0.6024], ["O", 0.7102, 0.739, 0.8792], ["O", 0.2461, 0.8025, 0.4581], ["O", 0.7579, 0.7831, 0.721], ["O", 0.3816, 0.87, 0.9753], ["O", 0.0819, 0.6569, 0.8239], ["O", 0.3504, 0.433, 0.8565], ["O", 0.4147, 0.6851, 0.6165], ["Sr", 0.3836, 0.0154, 0.8952], ["O", 0.0463, 0.3438, 0.8244], ["O", 0.0629, 0.2358, 0.9595], ["O", 0.7636, 0.5458, 0.9625], ["O", 0.4556, 0.9521, 0.4574], ["Y", 0.3545, 0.9879, 0.7402], ["O", 0.4476, 0.2242, 0.8183], ["Sr", 0.6317, 0.1991, 0.511], ["O", 0.3689, 0.378, 0.9888], ["Y", 0.6046, 0.4588, 0.6831], ["Y", 0.542, 0.4088, 0.8281], ["O", 0.6227, 0.0307, 0.8735], ["O", 0.6709, 0.4113, 0.5389], ["Y", 0.6787, 0.2115, 0.9092], ["Y", 0.7349, 0.7914, 0.5245], ["O", 0.7767, 0.5124, 0.7132], ["O", 0.3105, 0.0076, 0.6047], ["O", 0.8846, 0.6363, 0.5269], ["Y", 0.7826, 0.3332, 0.7503], ["O", 0.8351, 0.4978, 0.7954], ["Y", 0.3196, 0.3544, 0.5138], ["O", 0.2481, 0.1563, 0.7581], ["O", 0.2058, 0.9957, 0.9482], ["O", 0.4015, 0.4181, 0.6809], ["O", 0.9767, 0.359, 0.7286], ["O", 0.9079, 0.7018, 0.6578], ["O", 0.2571, 0.4324, 0.7732], ["O", 0.6631, 0.98, 0.537], ["O", 0.3838, 0.3706, 0.434], ["O", 0.5742, 0.3848, 0.7539], ["O", 0.7271, 0.0636, 0.9599], ["Y", 0.76, 0.0089, 0.5969], ["O", 0.6185, 0.8, 0.9538], ["Y", 0.4211, 0.7171, 0.4869], ["Y", 0.0988, 0.5769, 0.5052], ["O", 0.0617, 0.0294, 0.4536], ["Y", 0.3878, 0.3161, 0.7381], ["Sr", 0.0805, 0.1784, 0.7066], ["O", 0.7155, 0.9503, 0.6594], ["Y", 0.2604, 0.7973, 0.5916], ["O", 0.1585, 0.2485, 0.6323], ["Sr", 0.3822, 0.2278, 0.6294], ["Y", 0.9133, 0.7298, 0.8504], ["Y", 0.6053, 0.1102, 0.8074], ["Sr", 0.2962, 0.3375, 0.9184], ["O", 0.873, 0.2175, 0.8967], ["O", 0.8906, 0.3792, 0.991], ["O", 0.1303, 0.394, 0.5321], ["Y", 0.2348, 0.2724, 0.8196], ["O", 0.1427, 0.0823, 0.5331], ["O", 0.3082, 0.5593, 0.4992], ["Y", 0.4626, 0.0115, 0.5617], ["O", 0.1128, 0.625, 0.4311], ["O", 0.5447, 0.6198, 0.8105], ["O", 0.0283, 0.7184, 0.9579], ["Y", 0.8367, 0.9286, 0.7496], ["Sr", 0.796, 0.3469, 0.6024], ["Y", 0.7504, 0.9063, 0.9147], ["O", 0.9178, 0.5488, 0.8881], ["O", 0.284, 0.825, 0.7051], ["Y", 0.1054, 0.076, 0.5959], ["O", 0.4972, 0.2209, 0.9482], ["O", 0.2263, 0.2235, 0.4618], ["Y", 0.979, 0.5289, 0.9473], ["O", 0.7285, 0.7131, 0.4593], ["O", 0.3496, 0.8606, 0.5327], ["O", 0.4934, 0.9441, 0.7869], ["O", 0.7217, 0.2879, 0.6777], ["O", 0.369, 0.4061, 0.5777], ["Sr", 0.3053, 0.6227, 0.8207], ["Y", 0.6375, 0.1126, 0.6843], ["Y", 0.7019, 0.6365, 0.7605], ["O", 0.7132, 0.2735, 0.8225], ["O", 0.1942, 0.5145, 0.9584], ["O", 0.4569, 0.6455, 0.9536], ["Y", 0.8705, 0.3795, 0.8523]]}, "definitions": "The barrier for holes is the channel's valence edge less the insulator's, and that for electrons is the insulator's conduction edge less the channel's. By our own rule, the glass's valence edge passes over one filled level for every 20 anions, which in oxides usually puts it 0.2 to 0.7 eV under the highest, and with nitrogen can put it further. Its conduction edge passes over up to as many empty levels that are spread over fewer than ten atoms.", "run_times": ["r²SCAN and HSE06 on the channel's crystal in our DFT code (8 atoms): 26 s on 16 vCPUs (Intel Xeon).", "melt, quench and vibrations of the glass with PET-MAD, 6 runs (96 atoms): 1,679 to 1,989 s each on 4 vCPUs (AMD EPYC).", "r²SCAN relaxation of the glass in our DFT code, 6 runs (96 atoms): 78 to 909 s each on 16 vCPUs (AMD EPYC, Intel Xeon).", "levels of the glass in our DFT code, once with HSE06 and twice with dielectric-dependent PBE0, 6 runs (96 atoms): 176 to 402 s each on 16 vCPUs (AMD EPYC).", "melt and quench of the insulator on the channel with PET-MAD, 10 runs (212 atoms): 587 to 1,055 s each on 16 vCPUs (AMD EPYC, Intel Xeon).", "r²SCAN relaxation of the stack in our DFT code, 10 runs (212 atoms): 117 to 245 s each on 16 vCPUs (AMD EPYC, Intel Xeon)."]}